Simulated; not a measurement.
{"formula": "Cu3Zn5", "space_group": "Cmmm", "property": "electric field gradients and quadrupole couplings", "method": {"name": "r²SCAN", "program": "dft", "known_error": "In our tests on 74 crystals, 83 quadrupole couplings of various elements lay typically 10% from the measured ones, and within 25% four times in five, though small ones can be far off."}, "notes": ["The gradients are for atoms at rest. Vzz is the tensor's principal value of largest size. A coupling is the size of eQVzz/h, for the isotope's tabulated quadrupole moment Q (Stone, IAEA, INDC(NDS)-0833, 2021). A site's number counts its element's sites in the structure's order."], "caution": "Some of these results are doubtful; see the notes after them.", "structure": {"cell": {"a": 5.89, "b": 8.331, "c": 4.164}, "sites": [["Cu", "2a", 0, 0, 0], ["Cu", "4j", 0, 0.2534, 0.5], ["Zn", "2b", 0.5, 0, 0], ["Zn", "4e", 0.25, 0.25, 0], ["Zn", "4h", 0.2393, 0, 0.5]], "relaxed_in": "r²SCAN", "starting_structure": "a calculated one from the Alexandria database"}, "values": {"sites": {"Cu1": {"Vzz_1e21_V_per_m2": 0.74, "asymmetry": 0.41, "Vzz_axis": "along a", "isotope": "63Cu", "quadrupole_coupling_size_MHz": 3.92, "highest_NQR_line_MHz": 2.02}, "Cu2": {"Vzz_1e21_V_per_m2": -0.45, "asymmetry": 0.05, "Vzz_axis": "along a", "isotope": "63Cu", "quadrupole_coupling_size_MHz": 2.39, "highest_NQR_line_MHz": 1.19}, "Zn1": {"Vzz_1e21_V_per_m2": -0.27, "asymmetry": 0.98, "isotope": "67Zn", "quadrupole_coupling_size_MHz": 0.784, "highest_NQR_line_MHz": 0.208}, "Zn2": {"Vzz_1e21_V_per_m2": 1.24, "asymmetry": 0.04, "isotope": "67Zn", "quadrupole_coupling_size_MHz": 3.66, "highest_NQR_line_MHz": 1.1}, "Zn3": {"Vzz_1e21_V_per_m2": -0.56, "asymmetry": 0.91, "isotope": "67Zn", "quadrupole_coupling_size_MHz": 1.65, "highest_NQR_line_MHz": 0.444}}}, "ground_state": {"method": "r²SCAN", "program": "dft", "energy_above_hull_meV_per_atom": 43, "magnetic_order": "none"}, "notes_on_the_results": {"notes": ["At Cu2, a coarser mesh of k-points changes the gradient by 9%.", "By Löwdin's projections, Cu1's d orbitals hold 9.83 electrons, and dxy + dx²−y² − (dxz + dyz)/2 − dz² is 0.00, with z along the axis of Vzz; Cu2's d orbitals hold 9.82 electrons, and dxy + dx²−y² − (dxz + dyz)/2 − dz² is 0.00, with z along the axis of Vzz. These counts move charge from anions to cations, so they compare only between sites with like neighbours, and to about 0.03 electron. A positive imbalance makes Vzz more positive, but uneven p orbitals, which aren't counted, often outweigh it.", "At Zn1, Zn2 and Zn3, a coarser mesh of k-points may change the gradient by up to a quarter, or by 0.04 × 10²¹ V/m² where it is small.", "Where the asymmetry is near 1, Vzz's sign and axis say little."]}, "run_times": {"this_property": ["r²SCAN single point with electric field gradients, 2 runs (8 atoms): 23 s (1,936 k-points) and 25 s (3,920 k-points) on 16 vCPUs (Intel Xeon).", "r²SCAN single point (8 atoms, 864 k-points): 29 s on 4 vCPUs (Intel Xeon).", "Together these used 15 vCPU-minutes."]}}